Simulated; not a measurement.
{"formula": "Y2Ru2In3", "space_group": "C2/m", "property": "relaxed structure and formation energy", "method": {"name": "r²SCAN", "program": "dft", "known_error": "On alloys and other crystals with few anions or none in our tests, it missed measured formation enthalpies by 0.05 eV per atom and volumes by 1.5% on average. Its competing phases and elements may have used any of our builds. Put on one zero, their energies agreed within 0.13 meV per atom in nine of ten, but about one magnetic run in fifty ended in another state."}, "notes": ["A learned potential took the relaxation's first steps, and DFT finished it. No distortion of lower symmetry was looked for, except any that an order of spins or orbitals brings, so the crystal may be unstable against one.", "The hull is built from a list of measured and predicted phases of these elements, in the same method. Most of those were relaxed by a learned potential and then loosely by DFT, which in a few left the potential's cell as it was.", "In our tests the cohesive energies of 22 transition metals missed by 0.4 eV per atom on average, and a compound carries its elements' errors in proportion.", "The states at the Fermi level are averaged over about 0.1 eV.", "A label such as In1 counts that element's sites, in the structure's order.", "The formation energy is relative to hcp Y (ferromagnetic in r²SCAN, unlike the real metal; the moments lower that metal by about 40 meV per Y atom), hcp Ru and tetragonal In."], "structure": {"cell": {"a": 10.011, "b": 4.281, "c": 7.534, "beta": 110.88}, "sites": [["Y", "4i", 0.3484, 0, 0.2101], ["Ru", "4i", 0.363, 0, 0.8058], ["In", "2a", 0, 0, 0], ["In", "4i", 0.1347, 0, 0.4498]], "relaxed_in": "r²SCAN", "before_relaxation": {"source": "a calculated one from the Alexandria database", "space_group": "C2/m", "cell": {"a": 10.08, "b": 4.305, "c": 7.565, "beta": 110.74}, "sites": [["Y", "4i", 0.348, 0, 0.2088], ["Ru", "4i", 0.3609, 0, 0.8056], ["In", "2a", 0, 0, 0], ["In", "4i", 0.1338, 0, 0.4493]]}}, "values": {"formation_energy_eV_per_atom": -0.434, "energy_above_hull_meV_per_atom": 35, "cohesive_energy_eV_per_atom": 4.44, "band_gap_eV": 0.0, "states_at_fermi_level_per_eV_per_atom": 0.56, "unenhanced_sommerfeld_coefficient_mJ_per_K2_per_mol_of_atoms": 1.31, "density_g_per_cm3": 7.97, "volume_Å3_per_atom": 21.55, "magnetic_order": "none", "dimensions_of_bonding": 3, "is_polar": false, "nearest_neighbours_Å": {"Ru–In": 2.68, "Y–Ru": 2.93}, "neighbours": {"Y": "4 Ru (1 at 2.93, 2 at 2.98 and 1 at 3.10 Å) and 8 In at 3.25 to 3.52 Å", "Ru": "5 In (2 at 2.68, 1 at 2.84 and 2 at 2.88 Å) and 4 Y (1 at 2.93, 2 at 2.98 and 1 at 3.10 Å)", "In1": "4 Ru at 2.68 Å, 2 In at 3.17 Å and 6 Y (2 at 3.28 and 4 at 3.33 Å) [distorted icosahedron]", "In2": "3 Ru (1 at 2.84 and 2 at 2.88 Å), 4 In (2 at 3.04, 1 at 3.05 and 1 at 3.17 Å) and 5 Y (1 at 3.25, 2 at 3.30 and 2 at 3.52 Å)"}, "shortest_distances_of_other_pairs_Å": {"Ru–Ru": 3.22, "Y–Y": 3.75}, "lowest_mixture_of_other_formulas": [{"formula": "Y3RuIn5", "space_group": "P-62m", "share_of_atoms": 0.771, "formation_energy_eV_per_atom": -0.573, "structure_is_by_analogy": true}, {"formula": "Ru", "share_of_atoms": 0.143}, {"formula": "YRu2", "space_group": "P6_3/mmc", "share_of_atoms": 0.086, "formation_energy_eV_per_atom": -0.314, "structure_is_from": "the Materials Project"}], "energy_above_that_mixture_meV_per_atom": 35}, "notes_on_the_results": {"notes": ["Another structure of this formula, one built by analogy with a form of Ce₂Ru₂In₃, in space group Pnma, lies 36 meV per atom above the crystal.", "No lower state came from starting with parallel or opposed spins."]}, "run_times": {"relaxation_and_ground_state": ["The learned potential PET-MAD, first guess at the structure, which DFT may not use (7 atoms): 13 s on 4 vCPUs (AMD EPYC).", "r²SCAN single point, 9 runs (7 atoms): from 8 s (240 k-points, light settings) to 35 s (240 k-points, spin-polarised, light settings) on 4 vCPUs (AMD EPYC), summing to 2.5 min.", "r²SCAN single point, 4 runs (14 atoms, 120 k-points, spin-polarised, light settings): 15 to 22 s each on 16 vCPUs (AMD EPYC), summing to 71 s.", "r²SCAN relaxation, 2 runs (7 atoms, 6 steps): 10 s (240 k-points) and 25 s (576 k-points) on 16 vCPUs (AMD EPYC).", "r²SCAN single point with band energies (7 atoms, 324 k-points, bands at 432 k-points): 12 s on 16 vCPUs (AMD EPYC).", "Together these used 42 vCPU-minutes."]}}